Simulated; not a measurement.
{"formula": "SrCaSi4", "space_group": "I-4m2", "property": "electric field gradients and quadrupole couplings", "method": {"name": "r²SCAN", "program": "dft", "known_error": "In our tests on 74 crystals, 83 quadrupole couplings of various elements lay typically 10% from the measured ones, and within 25% four times in five, though small ones can be far off."}, "notes": ["The gradients are for atoms at rest. Vzz is the tensor's principal value of largest size. A coupling is the size of eQVzz/h, for the isotope's tabulated quadrupole moment Q (Stone, IAEA, INDC(NDS)-0833, 2021). A site's number counts its element's sites in the structure's order."], "caution": "Some of these results are doubtful; see the notes after them.", "values": {"sites": {"Sr": {"Vzz_1e21_V_per_m2": -0.63, "asymmetry": 0.0, "isotope": "87Sr", "quadrupole_coupling_size_MHz": 4.65, "highest_NQR_line_MHz": 0.775}, "Ca": {"Vzz_1e21_V_per_m2": -0.47, "asymmetry": 0.0, "Vzz_axis": "along c", "isotope": "43Ca", "quadrupole_coupling_size_MHz": 0.465, "highest_NQR_line_MHz": 0.1}, "Si1": {"Vzz_1e21_V_per_m2": -3.45, "asymmetry": 0.93}, "Si2": {"Vzz_1e21_V_per_m2": 3.91, "asymmetry": 0.52}}}, "structure": {"cell": {"a": 4.357, "c": 13.663}, "sites": [["Sr", "2a", 0, 0, 0], ["Ca", "2c", 0, 0.5, 0.25], ["Si", "4e", 0, 0, 0.4143], ["Si", "4f", 0, 0.5, 0.6665]], "relaxed_in": "r²SCAN", "starting_structure": "a calculated one from the Alexandria database"}, "ground_state": {"method": "r²SCAN", "program": "dft", "energy_above_hull_meV_per_atom": 24, "magnetic_order": "none"}, "notes_on_the_results": {"notes": ["At Sr, Si1 and Si2, a coarser mesh of k-points may change the gradient by up to a quarter, or by 0.04 × 10²¹ V/m² where it is small.", "Where the asymmetry is near 1, Vzz's sign and axis say little.", "The remaining notes are on the crystal's structure and ground state.", "Another structure of this formula, one from the Materials Project in space group P-3m1, lies 8 meV per atom below the crystal."]}, "run_times": {"this_property": ["r²SCAN single point with electric field gradients (6 atoms, 3,087 k-points): 13 s on 16 vCPUs (Intel Xeon).", "r²SCAN single point with electric field gradients (6 atoms, 1,728 k-points): 23 s on 4 vCPUs (Intel Xeon).", "Together these used 5.0 vCPU-minutes."]}}